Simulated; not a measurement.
{"formula": "Sr6As3P", "space_group": "P2_1/c", "property": "spin–orbit splittings at the band edges", "method": {"name": "r²SCAN with spin–orbit coupling", "program": "dft", "known_error": "In our tests on 11 semiconductors with no atom heavier than tellurium, r²SCAN's split-off energies were typically 5% under the measured ones (in Carrier and Wei, arXiv:cond-mat/0403409), while its gaps are usually too narrow, and its spin splittings have had only one test against measurement (Sakano et al., arXiv:1205.3005)."}, "notes": ["The bands, and so the gap, were made self-consistent with spin–orbit coupling, with no atom moved.", "The crystal has an inversion, which with time reversal keeps every level twofold, so no band's spins are split.", "The remaining notes are on the crystal's structure and ground state.", "The gap in r²SCAN+rVV10 is typically 20 to 30% too narrow, by our tests."], "caution": "Some of these results are doubtful; see the notes after them.", "values": {"r²SCAN_gap_without_the_coupling_eV": 1.24, "r²SCAN_gap_with_the_coupling_eV": 1.22, "valence_top_at": "Γ", "conduction_bottom_at": "Γ", "valence_spin_splitting_meV": 0, "valence_spin_splitting_coefficient_α_eV_Å": 0, "conduction_spin_splitting_meV": 0, "conduction_spin_splitting_coefficient_α_eV_Å": 0}, "structure": {"cell": {"a": 7.658, "b": 8.133, "c": 13.399, "beta": 124.91}, "sites": [["Sr", "4e", 0.1152, 0.1858, 0.4267], ["Sr", "4e", 0.2419, 0.6904, 0.425], ["Sr", "4e", 0.4006, 0.0782, 0.2527], ["As", "2a", 0, 0, 0], ["As", "4e", 0.2246, 0.0746, 0.7497], ["P", "2d", 0.5, 0, 0.5]], "relaxed_in": "r²SCAN+rVV10", "starting_structure": "a calculated one from the Alexandria database"}, "ground_state": {"method": "r²SCAN+rVV10", "program": "dft", "energy_above_hull_meV_per_atom": 50, "magnetic_order": "none"}, "notes_on_the_results": {"notes": ["Without the coupling, the valence edge at Γ has three levels within 107 meV. With it, the second pair of levels there lies 85 meV lower than the first, and the third 154 meV lower. The closest fit to one threefold level has a split-off energy of 85 meV. That doesn't count as a value, since without the coupling another level lies only 108 meV beyond them, and may be among those pairs.", "Without the coupling, the conduction edge isn't a threefold level that lies clear of the other bands, so it gets no split-off energy."]}, "run_times": {"this_property": ["r²SCAN single point (20 atoms, 18 k-points): 15 s on 4 vCPUs (AMD EPYC).", "r²SCAN single point (20 atoms, 60 k-points): 11 s on 16 vCPUs (AMD EPYC).", "r²SCAN single point with band energies, 2 runs (20 atoms, 18 k-points): 9 s (bands at 10 k-points) and 19 s (bands at 46 k-points) on 16 vCPUs (AMD EPYC).", "r²SCAN+SOC single point with band energies (20 atoms, 18 k-points, with a search for the band edges over many further k-points): 30 s on 16 vCPUs (AMD EPYC).", "Together these used 19 vCPU-minutes."]}}